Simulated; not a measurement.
{"formula": "TaNbW2", "space_group": "F-43m", "property": "Bader charges", "method": {"name": "r²SCAN, with Bader's analysis of the density", "program": "our DFT code", "known_error": "In our tests on over 100 crystals, our DFT code's and VASP's mean charges of an element differed by 0.01 e in the median, and by about 0.3 e at most, in perchlorates, where our DFT code's match a calculation with all the electrons."}, "notes": ["Sites are numbered by element in the order of the structure's list, and are given only where an element's atoms differ by 0.05 e or more.", "A Bader charge is not an oxidation state: in a salt it's usually smaller, and in an alloy it also counts how the atoms share the space.", "Our own script averages the atoms' charges, and gives any maximum of the density on a bond between two like atoms of a non-metal or metalloid to those atoms.", "Electrons between the atoms, as in an electride, count as an atom's unless the density has a maximum there.", "The values leave out spin–orbit coupling."], "structure": {"cell": {"a": 6.447}, "sites": [["Ta", "4a", 0, 0, 0], ["Nb", "4c", 0.25, 0.25, 0.25], ["W", "4b", 0.5, 0.5, 0.5], ["W", "4d", 0.75, 0.75, 0.75]], "relaxed_in": "r²SCAN", "starting_structure": "a calculated one from the Open Quantum Materials Database"}, "values": {"mean_charges_e": {"Ta": 0.48, "Nb": 0.56, "W": -0.52}, "charges_of_unlike_sites_e": {"W1": -0.47, "W2": -0.57}, "mean_basin_volumes_Å3": {"Ta": 15.5, "Nb": 14.5, "W": 18.5}}, "ground_state": {"method": "r²SCAN", "program": "our DFT code", "energy_above_hull_meV_per_atom": 27, "magnetic_order": "none"}, "run_times": {"this_property": ["Our DFT code, r²SCAN single point with Bader charges (4 atoms, 15×15×15 k-mesh): 22 s on 4 vCPUs (AMD EPYC)."]}}